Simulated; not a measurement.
{"formula": "BaZnGe", "space_group": "P6_3/mmc", "property": "Seebeck coefficient against doping and temperature", "of": {"carriers": "electrons"}, "method": {"name": "Boltzmann equation at a constant relaxation time, on r²SCAN's bands with spin–orbit coupling", "program": "The DFT code and BoltzTraP2 26.3.1", "known_error": "In our tests on six undoped semimetals at 300 K, it had the wrong sign in four, and missed the measured coefficients by 9 to 177 μV/K. In later tests with the DFT code on ScAs and WSi₂, whose bands overlap by over 1 eV, it had the right signs, and missed their small coefficients by up to 7 μV/K. Our only test on a doped crystal whose bands overlap by over 0.1 eV in r²SCAN was Cu₃SbSe₄, which is really a semiconductor, and there it missed measured coefficients by up to 340 μV/K. Our checks add no k-points between the lines that a note describes, so a value can occasionally be off by several times what they show, above all where many bands cross near an edge, as in a supercell."}, "notes": ["Each mass is that of one parabolic band with as many electrons and the same conductivity or Seebeck coefficient. Those are of the electrons alone, and count the undoped crystal's own among them.", "The values without an axis are for grains of all orientations side by side.", "While one sign of carrier conducts, the coefficient depends on how the relaxation time changes with energy, and not on its length. The second set of values has scattering in proportion to the density of states, which in doped crystals missed measurements by more, nearly always falling short, and sometimes had the wrong sign. Among undoped semimetals it had the measured sign in CoSi, NbP, NbAs, TaAs and ScAs, but on r²SCAN's bands not in Fe₂VAl.", "Doping only moves the Fermi level in the static crystal's bands, which is crude at 10²¹ per cm³. Phonon drag and polarons are left out, and whether the crystal can be so doped or so heated isn't calculated."], "caution": "Some of these results are doubtful; see the notes after them.", "values": {"net_doping_per_cm3": [1e+18, 1e+19, 1e+20, 1e+21], "seebeck_coefficient_microvolt_per_K": {"300 K": [-2, -2, -2, -6], "600 K": [-4, -4, -5, -13], "900 K": [-1, -1, -3, -18]}, "seebeck_coefficient_with_scattering_by_density_of_states_microvolt_per_K": {"300 K": [7, 7, 8, 11], "600 K": [9, 10, 11, 21], "900 K": [12, 12, 14, 25]}, "seebeck_coefficient_by_axis_microvolt_per_K": {"a": {"300 K": [2, 2, 2, -3], "600 K": [4, 4, 3, -6], "900 K": [9, 9, 7, -9]}, "c": {"300 K": [-31, -31, -30, -22], "600 K": [-58, -58, -56, -41], "900 K": [-77, -77, -76, -59]}}, "conductivity_over_relaxation_time_1e18_per_ohm_m_s": {"300 K": [69, 69, 70, 75], "600 K": [70, 70, 71, 76], "900 K": [72, 72, 73, 77]}, "conductivity_over_relaxation_time_by_axis_1e18_per_ohm_m_s": {"a": {"300 K": [91, 91, 91, 91], "600 K": [92, 92, 92, 92], "900 K": [95, 95, 95, 95]}, "c": {"300 K": [26, 26, 28, 43], "600 K": [26, 26, 28, 42], "900 K": [27, 27, 28, 41]}}, "undoped_seebeck_coefficient_microvolt_per_K": {"300 K": -2, "600 K": -4, "900 K": -1}, "undoped_seebeck_coefficient_with_scattering_by_density_of_states_microvolt_per_K": {"300 K": 7, "600 K": 9, "900 K": 12}, "undoped_seebeck_coefficient_by_axis_microvolt_per_K": {"a": {"300 K": 2, "600 K": 4, "900 K": 9}, "c": {"300 K": -31, "600 K": -58, "900 K": -77}}, "undoped_conductivity_over_relaxation_time_1e18_per_ohm_m_s": {"300 K": 69, "600 K": 70, "900 K": 72}, "undoped_conductivity_over_relaxation_time_by_axis_1e18_per_ohm_m_s": {"a": {"300 K": 91, "600 K": 92, "900 K": 95}, "c": {"300 K": 26, "600 K": 26, "900 K": 27}}, "undoped_carriers_of_each_sign_per_cm3": {"300 K": 4.9e+20, "600 K": 5.3e+20, "900 K": 6.1e+20}, "fermi_level_above_the_conduction_band_bottom_eV": {"300 K": [0.27, 0.27, 0.29, 0.41], "600 K": [0.27, 0.27, 0.28, 0.41], "900 K": [0.26, 0.26, 0.28, 0.39]}, "conductivity_mass_in_electron_masses": {"300 K": [0.46, 0.46, 0.48, 0.65], "600 K": [0.5, 0.5, 0.51, 0.67], "900 K": [0.56, 0.56, 0.57, 0.72]}, "seebeck_mass_in_electron_masses": {"300 K": [0.74, 0.74, 0.76, 0.91], "600 K": [0.78, 0.78, 0.8, 0.95], "900 K": [0.85, 0.85, 0.87, 1.0]}, "highest_power_factor_over_relaxation_time_1e10_W_per_m_K2_s": {"300 K": 0.31, "600 K": 1.2, "900 K": 2.5}, "doping_at_that_power_factor_per_cm3": {"300 K": 1e+21, "600 K": 1e+21, "900 K": 1e+21}, "seebeck_coefficient_at_that_power_factor_microvolt_per_K": {"300 K": -6, "600 K": -13, "900 K": -18}, "overlap_of_these_bands_eV": 0.78}, "structure": {"cell": {"a": 4.424, "c": 9.782}, "sites": [["Ba", "2a", 0, 0, 0], ["Zn", "2c", "1/3", "2/3", 0.25], ["Ge", "2d", "1/3", "2/3", 0.75]], "relaxed_in": "r²SCAN", "starting_structure": "a measured one from the Crystallography Open Database"}, "ground_state": {"method": "r²SCAN", "program": "dft", "energy_above_hull_meV_per_atom": 0, "magnetic_order": "none"}, "notes_on_the_results": {"notes": ["The undoped crystal's own electrons and holes change the coefficient by 10 μV/K or more up to 10²¹ per cm³ at 300 K, up to 10²¹ at 600 K and up to 10²¹ at 900 K, and the second set's often at heavier doping and lower temperature too. Those values hang on the overlap, and on giving electrons and holes the same relaxation time. r²SCAN can close a real gap. HSE06 gives these bands no gap.", "The bands have an overlap of 0.78 eV, against an overlap of 0.72 eV without spin–orbit coupling. A narrow gap or an overlap can change much with the method, and these results with it.", "Within 0.3 eV of their bottom, the conduction bands have minima at M (3 valleys). Valleys with a barrier of under 15 meV between them count as one. Where two bands cross, the interpolation can make the crossing look like a valley.", "The sums count the calculated bands' states within 1.2 eV of the band edges, with BoltzTraP2's limit on the Fermi function's argument (fd._FD_XMAX) set to 60. For the second set, our script finds the mean squared velocity at each energy in bins of 0.005 meV, on up to eight randomly shifted k-meshes.", "BoltzTraP2 interpolated the bands from 1,598 k-points that symmetry leaves distinct, and misses further points in and around the overlap by about 2 meV. The crystal's lattice planes lie up to 9.8 Å apart, so each k-point near a band edge was put on a line of 16 across the zone, at right angles to those planes. As a check, the sums were repeated with lines of half as many, and with a Fourier series that is smoother from one line to the next, and on a coarser mesh of the interpolated bands, each time with other random shifts. That changes the given tables of Seebeck coefficients and conductivities by 2% or less, with a coefficient's size taken as at least 86 μV/K and at most 500.", "If the real crystal has a gap, even HSE06 may leave it too narrow or closed, since the structure was relaxed without one, which can move the bonds that set it.", "The undoped values hang on the overlap, and the coefficient above all on the assumption that electrons and holes have the same relaxation time. At 300, 600 and 900 K the two sets disagree even in its sign, so the bands alone don't settle it.", "The highest power factor is sought among the dopings of 10¹⁷ to 10²¹ per cm³ that give the coefficient the carriers' own sign, and leave the Fermi level within 0.5 eV of the overlap. At 300, 600 and 900 K it is still rising at one of those limits. At 300, 600 and 900 K its coefficient is under 100 μV/K in size, so the carriers' own conduction of heat would leave a poor thermoelectric."]}, "run_times": {"this_property": ["r²SCAN+SOC single point with band energies, 4 runs (6 atoms, 500 k-points): from 12 s (bands at 36 k-points) to 37 s (bands at 245 k-points) on 16 vCPUs (AMD EPYC), summing to 1.7 min.", "r²SCAN+SOC single point with band energies, 4 runs (6 atoms, 500 k-points): from 3.0 min to 4.4 min (both of those: bands at 238 k-points) on 4 vCPUs (Intel Xeon), summing to 15 min.", "BoltzTraP2, band interpolation and Boltzmann transport, 4 runs (6 atoms, 9 bands): from 60 s to 2.2 min (both of those: 1,598 irreducible k-points) on 4 vCPUs (AMD EPYC), summing to 6.6 min.", "BoltzTraP2, band interpolation and search for valleys (6 atoms, 9 bands, 651 irreducible k-points): 28 s on 4 vCPUs (Intel Xeon).", "Together these used 1.9 vCPU-hours."]}}